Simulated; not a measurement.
{"formula": "Fe4CoIr", "space_group": "C2/m", "property": "magnetocrystalline anisotropy and orbital moments", "method": {"name": "r²SCAN with spin–orbit coupling, in the projected form, by second variation, summed by tetrahedra, without the spins' canting", "program": "dft", "known_error": "On 20 ferromagnetic metals in our tests, given their measured structures and orders, it had the measured easy direction for 16 and the anisotropy constant within a factor of two for 10, but another order can reverse its sign. r²SCAN has no unique form for spins that can tilt. On 60 random magnets with small cells, in the DFT code but with smearing, older PAW data and coarser k-meshes, the spin–orbit part in its multicollinear form, which we trust less, differed from the projected form's by a median of 21%, and had the other sign for 6."}, "notes": ["The anisotropy field is 2K/M, the magnetic hardness is √(K/μ₀M²), and the bound on the energy product is for a coercivity as large as that field.", "With so heavy an element, second variation can be a third off a self-consistent result.", "The anisotropy is for 0 K, and includes the dipolar energy. We haven't tested the orbital moments against measurements.", "An element's sites are numbered as they come in the structure.", "The remaining notes are on the crystal's structure and ground state.", "r²SCAN puts the magnetic metals Cr, Fe and Co too low in energy beside many of their compounds, so one that has been made can seem unstable, most of all where that element is among its competing phases.", "The magnetic orders were compared without spin–orbit coupling, which is strong on Ir, and can change which is lowest.", "r²SCAN can give a metal moments that are too large, or that the real one lacks, and can choose the wrong order."], "values": {"anisotropy_constant_MJ_per_m3": 2.54, "anisotropy_energy_meV_per_magnetic_atom": 0.23, "easy_axis": "[1 0 0.28]", "hard_axis": "b", "direction_is_clear_of_the_k_point_error": true, "anisotropy_field_T": 2.8, "magnetic_hardness_parameter": 0.79, "bound_on_the_energy_product_kJ_per_m3": 1026, "spin_magnetisation_T": 2.27, "orbital_moments_μB": {"spins along [1 0 0.28]": {"Fe1": 0.07, "Fe2": 0.074, "Co": 0.072, "Ir": 0.089}, "spins along [0.09 0 1]": {"Fe1": 0.079, "Fe2": 0.068, "Co": 0.075, "Ir": 0.103}}}, "structure": {"cell": {"a": 9.274, "b": 2.893, "c": 5.783, "beta": 107.93}, "sites": [["Fe", "4i", 0.3311, 0, 0.6755], ["Fe", "4i", 0.3339, 0, 0.1578], ["Co", "2a", 0, 0, 0], ["Ir", "2c", 0, 0, 0.5]], "relaxed_in": "r²SCAN", "starting_structure": "a calculated one from the Alexandria database"}, "ground_state": {"method": "r²SCAN", "program": "dft", "energy_above_hull_meV_per_atom": 13, "magnetic_order": "ferromagnetic"}, "notes_on_the_results": {"notes": ["Spin–orbit coupling is added to the collinear state by second variation. In r²SCAN the spin moments within atomic spheres are Fe1 3.08, Fe2 3.00, Co 2.01, Ir 0.83 μB. The magnetic atoms are taken to be those of Fe1, Fe2 and Co.", "The easiest direction is [1 0 0.28]. Spins along [0.09 0 1] cost 0.234 meV per magnetic atom more, and along b, the hardest, 0.476. The barrier between the first two is K = 2.54 MJ/m³, to within about 0.09 from the k-points and how they are summed.", "In meV per magnetic atom, the energy along [0.09 0 1] less that along [1 0 0.28] is made of +0.231 from spin–orbit coupling in second variation with smearing, +0.006 from removing the smearing and −0.003 from the dipolar fields between the atoms (without a sample's shape). Half the change in each element's spin–orbit energy is Fe −0.035, Co +0.024, Ir +0.231. That splits what two elements cause together equally between them, and would add up to the first part if second order were exact.", "Orbital moments are means over a site's atoms, projected on orthogonalised (Löwdin) atomic orbitals, in second variation, and positive where parallel to the atom's spin.", "The dipolar part is summed over the spin density of the run without spin–orbit coupling. It leaves out each atom's field on itself, taking an atom to be all the points that lie nearest to it.", "In its projected form, r²SCAN sees the spin density only along the direction that is being tested, so a tilt of the spins away from that direction has no exchange field. Symmetry lets the spins cant when they lie along some of these directions. The projected form leaves out the energy of that canting, which can exceed the whole anisotropy, and reverse its sign.", "The finest k-mesh has 15,876 points. The directions' energies are summed on it by tetrahedra, which have no smearing but converge more slowly with the k-mesh. The density, the spin and orbital moments and the elements' shares have a Gaussian smearing of 0.1 eV. The PAW data and the cutoff, of 627 eV, are the defaults of the DFT code."]}, "run_times": {"this_property": ["r²SCAN single point (6 atoms, 588 k-points, spin-polarised): 33 s on 4 vCPUs (Intel Xeon).", "NumPy and SciPy, dipolar sum over the spin density: 2 s on 4 vCPUs (Intel Xeon).", "r²SCAN single point with force-theorem magnetic anisotropy, continued from the converged state, 2 runs (6 atoms, 588 k-points, spin-polarised): 6.5 min (4,704-point k-mesh for the non-self-consistent bands) and 16 min (15,876-point k-mesh for the non-self-consistent bands) on 4 vCPUs (Intel Xeon).", "Together these used 92 vCPU-minutes."]}}